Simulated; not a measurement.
{"formula": "MgAl2O4", "space_group": "Fd-3m", "property": "relaxed structure and ground state", "method": {"name": "PBEsol", "program": "VASP 6.6.1", "in_general": "The crystal is relaxed with density functional theory in VASP, a plane-wave PAW code, using PBEsol, a GGA functional, with spin. DFT starts from a learned potential's guess (PET-MAD or PET-OMat) where that lies near the starting structure, and from the starting structure too where the guess goes far. A few collinear magnetic orders are tried wherever a moment survives, and the relaxation keeps the starting symmetry unless such an order lowers it. All this is at 0 K, for perfectly ordered crystals, without zero-point energy, spin–orbit coupling, a Hubbard U or long-range dispersion forces. VASP gives the energies, forces and stresses, and our own optimiser moves the atoms and the cell, with the stress corrected for the finite cutoff."}, "structure": {"origin_choice": 2, "cell": {"a": 8.109}, "sites": [["Mg", "8a", 0.125, 0.125, 0.125], ["Al", "16d", 0.5, 0.5, 0.5], ["O", "32e", 0.2636, 0.2636, 0.2636]], "relaxed_in": "PBEsol", "starting_structure": "a measured one from the Crystallography Open Database", "before_relaxation": {"space_group": "Fd-3m", "origin_choice": 2, "cell": {"a": 8.09}, "sites": [["Mg", "8a", 0.125, 0.125, 0.125], ["Al", "16d", 0.5, 0.5, 0.5], ["O", "32e", 0.2633, 0.2633, 0.2633]]}}, "values": {"volume_Å3_per_atom": 9.52, "density_g_per_cm3": 3.54, "formation_energy_eV_per_atom": -3.05, "band_gap_eV": 5.2, "least_direct_gap_eV": 5.21, "magnetic_order": "none"}, "measured": ["Measured at an unlisted temperature: a = 8.090 Å (Finger et al., Physics and Chemistry of Minerals, 1986; COD 9005807). The relaxed volume is 0.7% larger. In the measured cell, the relaxed fractional coordinates put every atom within 0.01 Å of its measured place."], "notes_on_the_results": {"notes": ["Relaxed MgAl₂O₄: space group Fd-3m, 14 atoms in the primitive cell, 9.52 Å³ per atom, 3.54 g/cm³", "Neighbours: Mg has 4 O at 1.95 Å [MgO₄ tetrahedron]. Al has 6 O at 1.92 Å [AlO₆ octahedron, angles 83 to 97°]. O has 3 Al at 1.92 Å and 1 Mg at 1.95 Å. The shortest Al–Al distance is 2.87 Å, Mg–Al 3.36 Å and Mg–Mg 3.51 Å.", "Formation energy: −3.050 eV per atom, from hcp Mg (space group P6_3/mmc), fcc Al (space group Fm-3m) and O₂ molecules.", "Magnetism: no moments survive from a start with parallel spins.", "Band gap (PBEsol): 5.20 eV, indirect, from a point near k = (0.24, 0.24, 0.05) to Γ. At their nearest, the two edges' k-points lie 0.26 Å⁻¹ apart. The least direct gap is 5.21 eV, at Γ. Here k is in the reciprocal axes of the conventional cell."]}, "run_times": {"this_calculation": ["VASP, PBEsol single point, 2 runs (14 atoms): 22 s (4×4×4 k-mesh, spin-polarised, light settings) and 25 s (6×6×6 k-mesh) on 16 vCPUs (AMD EPYC).", "The learned potential PET-OMat, finite-difference Hessian to precondition DFT's relaxation (14 atoms): 13 s on 4 vCPUs (AMD EPYC).", "VASP, PBEsol relaxation (14 atoms, 4×4×4 k-mesh, 3 steps): 23 s on 16 vCPUs (AMD EPYC).", "VASP, PBEsol single point with band energies (14 atoms, 4×4×4 k-mesh, bands at 42 k-points): 26 s on 16 vCPUs (AMD EPYC).", "Together these used 26 vCPU-minutes."]}}